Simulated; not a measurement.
{"formula": "AlTi4N3", "space_group": "P6_3/mmc", "property": "a first look at the mean thermal expansion and, from orthorhombic up, each axis's", "method": {"name": "quasi-harmonic phonons in a learned potential, starting from the crystal as relaxed in r²SCAN", "program": "the learned potential PET-MAD", "settings": {"potential": "PET-MAD"}, "run_in": "PET-MAD", "by_quantity": ["bulk modulus: PET-MAD, Reuss's bound at 300 K, on a structure that the potential relaxed and DFT didn't", "Grüneisen parameter: PET-MAD, quasi-harmonic to first order, on a structure that the potential relaxed and DFT didn't, at 300 K", "heat capacity: PET-MAD, quasi-harmonic to first order, at constant pressure, on a structure that the potential relaxed and DFT didn't, at 300 K", "linear thermal expansion: PET-MAD, quasi-harmonic to first order, on a structure that the potential relaxed and DFT didn't, at 300 K; a mean over directions", "mean linear thermal expansion: PET-MAD, quasi-harmonic to first order, on a structure that the potential relaxed and DFT didn't; a mean over directions"], "in_general": "The potential, not DFT, relaxes the crystal, whose phonons are calculated with it pulled and pushed. Grüneisen's relation gives the expansion, at the volume of 0 K. A potential's phonons can change erratically with strain. Which axis expands most is often wrong. The potential gives the forces and stresses. Our own scripts relax the crystal and take its compliance and force constants by finite differences, phonopy interpolates those, and the scripts sum over the modes.", "caveats": ["This first-order formula was chosen here over the full quasi-harmonic one because it matched measured expansions better, and this crystal may have been among those compared."]}, "notes": ["Thermal expansion, quasi-harmonic to first order, in the learned potential PET-MAD, which learned r²SCAN. The potential itself relaxed the crystal, to 11.30 Å³ per atom, and every value here is for that structure, which DFT didn't relax. The phonons are on a dense mesh, with the crystal pulled and pushed a little. The axes are those of its cell in P6_3/mmc, with a = 2.99 and c = 23.30 Å. The values along them are very unsure: the length of our pulls alone can part two equivalent directions by 10 × 10⁻⁶/K, as it did when hcp Zr was treated as orthorhombic. It leaves out electrons, spins, defects, melting and other changes of phase, and any anharmonicity beyond the modes' shift with strain."], "values": {"mean_linear_thermal_expansion_at_300_K_by_a_learned_potential_in_10⁻⁶/K": 7.6, "mean_linear_thermal_expansion_from_300_to_1000_K_by_a_learned_potential_in_10⁻⁶/K": 9.1, "mean_Grüneisen_parameter_at_300_K_by_a_learned_potential": 1.51, "thermal_pressure_coefficient_at_300_K_by_a_learned_potential_in_MPa/K": 4.23, "Reuss_bulk_modulus_at_300_K_by_a_learned_potential_in_GPa": "182.7 (and 190.0 at 0 K without vibrations)", "heat_capacity_at_constant_pressure_at_300_K_by_a_learned_potential_in_J/(K·mol_of_atoms)": 19.3, "thermal_expansion_along_a_at_300_K_by_a_learned_potential_in_10⁻⁶/K": 6.8, "thermal_expansion_along_b_at_300_K_by_a_learned_potential_in_10⁻⁶/K": 6.8, "thermal_expansion_along_c_at_300_K_by_a_learned_potential_in_10⁻⁶/K": 9.1}, "structure": {"cell": {"a": 2.98, "c": 23.405}, "sites": [["Al", "2c", "1/3", "2/3", 0.25], ["Ti", "4e", 0, 0, 0.1544], ["Ti", "4f", "1/3", "2/3", 0.0539], ["N", "2a", 0, 0, 0], ["N", "4f", "1/3", "2/3", 0.6052]], "relaxed_in": "r²SCAN", "starting_structure": "a measured one from the Crystallography Open Database"}, "notes_on_the_results": {"notes": ["At 300 K the mean linear coefficient is 7.6 × 10⁻⁶/K: 6.8 across c and 9.1 along c. The mean coefficient is 2.6 at 100 K, 5.9 at 200 K, 8.4 at 400 K, 8.9 at 500 K, 9.3 at 700 K, 9.6 at 1000 K and 9.7 at 1300 K, and averages 9.1 from 300 to 1000 K. The modes and the stiffness are kept as at 0 K, so a real crystal's coefficient usually rises further when hot.", "At 300 K the coefficient is the mean Grüneisen parameter, 1.51, times the heat capacity, 2.79 J/(K cm³), over three times the bulk modulus, 185.1 GPa by Reuss's bound, all at the volume that zero-point motion gives at 0 K. The first two multiply to the thermal pressure coefficient, by which the pressure rises at fixed volume: 4.23 MPa/K.", "The lowest third of the modes, at 205 cm⁻¹ on average and with 74% of their kinetic energy on Ti, have a Grüneisen parameter of 1.54, and add 3.1 × 10⁻⁶/K to the mean coefficient. For the middle third (320 cm⁻¹, 70% on Ti) those are 1.59 and 2.9, and for the highest (566 cm⁻¹, 93% on N) 1.35 and 1.6.", "If the cell were held, the thermal pressure would grow by 4.04 across c and 4.61 along c, in MPa/K. The compliances that turn that into strain, at the volume of 0 K, are S₁₁ + S₁₂ = 2.62, S₁₃ = −0.81 and S₃₃ = 3.40 per TPa.", "Zero-point motion changes the static crystal's volume by +0.75%, and warming to 300 K by a further +0.36%. That takes the bulk modulus from the static crystal's 190.0 GPa to 182.7. The heat capacity at 300 K is 19.2 J/(K·mol of atoms) at constant volume, and 19.3 at constant pressure."], "on_the_method": {"caveats": ["The phonons are on a dense mesh, with the crystal pulled and pushed a little. The axes are those of its cell in P6_3/mmc, with a = 2.99 and c = 23.30 Å. The values along them are very unsure: the length of our pulls alone can part two equivalent directions by 10 × 10⁻⁶/K, as it did when hcp Zr was treated as orthorhombic. It leaves out electrons, spins, defects, melting and other changes of phase, and any anharmonicity beyond the modes' shift with strain."]}}, "run_times": {"this_calculation": ["The learned potential PET-MAD, relaxation (16 atoms): 19 s on 4 vCPUs (Intel Xeon).", "The learned potential PET-MAD, relaxation, and quasi-harmonic phonons in supercells (16-atom unit cell): 6.1 min on 4 vCPUs (Intel Xeon).", "Together these used 26 vCPU-minutes."]}}